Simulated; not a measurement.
{"formula": "NiAl2", "space_group": "I4/mmm", "property": "electric field gradients and quadrupole couplings", "method": {"name": "r²SCAN", "program": "our DFT code", "known_error": "In our tests on 74 crystals, 83 quadrupole couplings of various elements lay typically 10% from the measured ones, and within 25% four times in five, though small ones can be far off."}, "notes": ["The gradients are for atoms at rest. Vzz is the tensor's principal value of largest size. A coupling is the size of eQVzz/h, for the isotope's tabulated quadrupole moment Q (Stone, IAEA, INDC(NDS)-0833, 2021). A site's number counts its element's sites in the structure's order.", "The gradient at Ni is less sure than the known error says. In our repeats of gradients over 0.3 × 10²¹ V/m² that passed our other checks, our DFT code's and VASP's sizes differed by over a quarter at 17 of 48 sites of Ni and 12 of 44 of Ir, against 4% of all others."], "caution": "Some of these results are doubtful; see the notes after them.", "values": {"sites": {"Ni": {"Vzz_1e21_V_per_m2": -3.4, "asymmetry": 0.0, "isotope": "61Ni", "quadrupole_coupling_size_MHz": 13.3, "highest_NQR_line_MHz": 6.66}, "Al1": {"Vzz_1e21_V_per_m2": 4.71, "asymmetry": 0.69, "Vzz_axis": "at right angles to c", "isotope": "27Al", "quadrupole_coupling_size_MHz": 16.7, "highest_NQR_line_MHz": 4.65}, "Al2": {"Vzz_1e21_V_per_m2": -0.53, "asymmetry": 0.0, "Vzz_axis": "along c", "isotope": "27Al", "quadrupole_coupling_size_MHz": 1.88, "highest_NQR_line_MHz": 0.563}}}, "structure": {"cell": {"a": 3.998, "c": 11.176}, "sites": [["Ni", "4e", 0, 0, 0.1182], ["Al", "4c", 0, 0.5, 0], ["Al", "4d", 0, 0.5, 0.25]], "relaxed_in": "r²SCAN", "starting_structure": "a calculated one from the Alexandria database"}, "ground_state": {"method": "r²SCAN", "program": "our DFT code", "energy_above_hull_meV_per_atom": 59, "magnetic_order": "none"}, "notes_on_the_results": {"notes": ["By Löwdin's projections, Al1's p orbital along the axis of Vzz holds 0.60 electrons, and the two across it 0.84 each on average; Al2's p orbital along the axis of Vzz holds 0.75 electrons, and the two across it 0.72 each on average. These counts move charge from anions to cations, so they compare only between sites with like neighbours, and to about 0.03 electron. In our tests such counts followed large changes of a gradient, but not always those of about 10%.", "At Ni, a coarser mesh of k-points may change the gradient by up to a quarter, or by 0.04 × 10²¹ V/m² where it is small."]}, "run_times": {"this_property": ["Our DFT code, r²SCAN single point with electric field gradients (6 atoms, 4,608 k-points): 6 s on 16 vCPUs (AMD EPYC).", "Our DFT code, r²SCAN single point with electric field gradients (6 atoms, 2,048 k-points): 11 s on 4 vCPUs (AMD EPYC).", "Our DFT code, r²SCAN single point (6 atoms, 972 k-points): 9 s on 4 vCPUs (AMD EPYC).", "Together these used 2.9 vCPU-minutes."]}}